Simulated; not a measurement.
{"formula": "Ac3O4I", "space_group": "P4/mmm", "property": "orbital make-up of the electronic states", "method": {"name": "r²SCAN, with Löwdin's projections of the states", "program": "our DFT code", "known_error": "In our tests on 61 crystals, our DFT code and VASP agreed within 0.05 eV on a centre and 1 point on a share nine times in ten, but another choice of orbitals often changes a share by 10 to 60% of itself, and typically moves a centre by 0.1 eV, or by 0.3 for an early metal's d and 0.7 for a metal's p."}, "notes": ["Our DFT code projects the states on free atoms' orbitals, made orthogonal by Löwdin's method, and our own script averages over energy, so counts and shares are approximate.", "A shell's centre is the mean energy of the middle 80% of its filled states, over all its element's atoms, and its marks are the means around their 10% and 90% points. Its count includes its share of the bonds, so a formally empty shell has one too.", "What a shell has below the lowest energy that is counted, as in the 2s bands of N, O and F, is left out, so its count can be short.", "Energies are from the valence-band top, and states are counted down to −12 eV. A shell may have gaps between its marks, so its centre is a mean and needn't be a level. Weight in a distant band can pull a mark far out, and the centre too.", "The shares of the highest filled and the lowest empty state are means over any states that are degenerate with them. Those within 0.3 eV can differ, since a flatter band nearby can outweigh that state.", "The rest of the states lies in shells that aren't named, such as most elements' outer s, or in no orbital, as between the atoms. At the lowest empty state it is so large that the named shells are a poor description. Most metals' empty p shells aren't projected on, so their neighbours' counts and shares take in part of that weight.", "The d shell of Ac is wide enough to take in part of the neighbours' states, so its weight in the filled states can be too high.", "The f shell of Ac is empty in the free atom, so its count is mixed in from other states, and its weight in the filled states depends much on the projection.", "These states are calculated without spin–orbit coupling, which would split I 5p.", "The remaining notes are on the crystal's structure and ground state.", "The gap in r²SCAN is typically 20 to 30% too narrow, by our tests."], "structure": {"cell": {"a": 4.274, "c": 10.173}, "sites": [["Ac", "1a", 0, 0, 0], ["Ac", "2h", 0.5, 0.5, 0.2568], ["O", "4i", 0, 0.5, 0.1515], ["I", "1b", 0, 0, 0.5]], "relaxed_in": "r²SCAN", "starting_structure": "a calculated one from the Alexandria database"}, "values": {"filled_shells": {"Ac 6d": {"electrons_per_atom": 1.2, "centre_eV": -1.65, "lower_mark_eV": -3.5, "upper_mark_eV": -0.7}, "Ac 5f": {"electrons_per_atom": 0.4, "centre_eV": -1.07, "lower_mark_eV": -4.2, "upper_mark_eV": -0.2}, "O 2p": {"electrons_per_atom": 4.7, "centre_eV": -1.05, "lower_mark_eV": -2.1, "upper_mark_eV": -0.2}, "I 5p": {"electrons_per_atom": 5.3, "centre_eV": -2.24, "lower_mark_eV": -3.0, "upper_mark_eV": -1.2}}, "shares_within_0.3_eV_of_the_valence_band_top_percent": {"O 2p": 86, "Ac 5f": 7, "Ac 6d": 2, "I 5p": 1, "the rest": 4}, "shares_within_0.3_eV_of_the_conduction_band_bottom_percent": {"Ac 6d": 52, "O 2p": 7, "Ac 5f": 2, "the rest": 38}, "shares_of_the_highest_filled_state_percent": {"O 2p": 90, "Ac 5f": 6, "the rest": 4}, "shares_of_the_lowest_empty_state_percent": {"Ac 6d": 29, "O 2p": 3, "the rest": 68}}, "ground_state": {"method": "r²SCAN", "program": "our DFT code", "energy_above_hull_meV_per_atom": 0, "magnetic_order": "none"}, "run_times": {"this_property": ["Our DFT code, r²SCAN single point with density of states (8 atoms, 108 k-points, 1,014-point k-mesh for the density of states): 8 s on 16 vCPUs (AMD EPYC)."]}}